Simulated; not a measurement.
{"series": "exchange with a surface group, as the crystal changes (reaction: H₂(g) + Cl* → H* + HCl(g); face: (111)A-2×2; cover of the other sites: none; other atom's group: H)", "what_changes": "the crystal", "about": "These values are gathered from the members' own records, and the series may have further members that aren't given here. A pair of members is compared in the methods that have both. The methods disagree on it if two put it in opposite orders, each by more than any stated margin, and it's otherwise too close to tell if one is within that margin. Signs are counted likewise. A percentage is null where the mean size is within the margin. Agreement between methods doesn't show that they're right.", "quantities": [{"quantity": "the largest rise on the whole way from the reactants to the products, any desorption included, in eV", "methods_and_checks": ["Plane-wave PAW DFT on slabs in the DFT code, with no zero-point terms. A learned potential proposed the structures, r²SCAN+rVV10 converged them, and any other method is a single point on those. This sort of step hasn't been checked against measurements. Where 17 of our saddles' energies from the gas were set against experiments, mostly for small molecules on silicon and metals, r²SCAN+rVV10 was off by 0.38 eV on average (70% of their mean size), and too low in 16. On the same structures the error was 0.30 eV (55%) in rev-vdW-DF2, 0.28 eV (51%) in RPBE. RPBE has no dispersion term, so can put a state that dispersion binds, as it does a large adsorbed molecule, far too high. The methods' agreement is therefore also counted without it."], "members": [{"member": "GaAs, at a surface Ga atom", "r²SCAN+rVV10": 1.29, "HSE06-D3(BJ)": 1.3, "rev-vdW-DF2": 1.24, "RPBE": 1.08, "ωB97M-V": 1.27}, {"member": "InP, at a surface In atom", "r²SCAN+rVV10": 1.43, "HSE06-D3(BJ)": 1.41, "rev-vdW-DF2": 1.35, "RPBE": 1.15, "ωB97M-V": 1.39}], "agreement": {"margin": 0.03, "all methods but RPBE": {"on_each_member's_sign": {"agree": 2, "disagree": 0}, "on_each_pair's_order": {"agree": 1, "disagree": 0}}, "all methods": {"on_each_member's_sign": {"agree": 2, "disagree": 0}, "on_each_pair's_order": {"agree": 1, "disagree": 0}}, "HSE06-D3(BJ) against r²SCAN+rVV10": {"on_each_member's_sign": {"agree": 2, "disagree": 0}, "on_each_pair's_order": {"agree": 1, "disagree": 0}, "mean_difference": -0.005, "mean_absolute_difference_as_percent_of_the_mean_size": 1.1, "mean_absolute_difference_in_changes_between_members_as_percent_of_their_mean_size": 21.4}, "rev-vdW-DF2 against r²SCAN+rVV10": {"on_each_member's_sign": {"agree": 2, "disagree": 0}, "on_each_pair's_order": {"agree": 1, "disagree": 0}, "mean_difference": -0.065, "mean_absolute_difference_as_percent_of_the_mean_size": 4.8, "mean_absolute_difference_in_changes_between_members_as_percent_of_their_mean_size": 21.4}, "ωB97M-V against r²SCAN+rVV10": {"on_each_member's_sign": {"agree": 2, "disagree": 0}, "on_each_pair's_order": {"agree": 1, "disagree": 0}, "mean_difference": -0.03, "mean_absolute_difference_as_percent_of_the_mean_size": 2.2, "mean_absolute_difference_in_changes_between_members_as_percent_of_their_mean_size": 14.3}, "RPBE against r²SCAN+rVV10": {"on_each_member's_sign": {"agree": 2, "disagree": 0}, "on_each_pair's_order": {"agree": 1, "disagree": 0}, "mean_difference": -0.245, "mean_absolute_difference_as_percent_of_the_mean_size": 18.0, "mean_absolute_difference_in_changes_between_members_as_percent_of_their_mean_size": 50.0}}}, {"quantity": "the adsorption energy, in eV", "methods_and_checks": ["Plane-wave PAW DFT on slabs in the DFT code, with no zero-point terms. A learned potential proposed the structures, r²SCAN+rVV10 converged them, and any other method is a single point on those. This sort of step hasn't been checked against measurements. Where 17 of our saddles' energies from the gas were set against experiments, mostly for small molecules on silicon and metals, r²SCAN+rVV10 was off by 0.38 eV on average (70% of their mean size), and too low in 16. On the same structures the error was 0.30 eV (55%) in rev-vdW-DF2, 0.28 eV (51%) in RPBE. RPBE has no dispersion term, so can put a state that dispersion binds, as it does a large adsorbed molecule, far too high. The methods' agreement is therefore also counted without it."], "members": [{"member": "GaAs, at a surface Ga atom", "r²SCAN+rVV10": -0.08, "HSE06-D3(BJ)": -0.11, "rev-vdW-DF2": -0.07, "RPBE": 0.03, "ωB97M-V": -0.11}, {"member": "InP, at a surface In atom", "note": "In its adsorbed state a bond of the surface's own has already changed.", "r²SCAN+rVV10": -0.1, "HSE06-D3(BJ)": -0.12, "rev-vdW-DF2": -0.08, "RPBE": 0.02, "ωB97M-V": -0.12}], "agreement": {"margin": 0.03, "all methods but RPBE": {"on_each_member's_sign": {"agree": 2, "disagree": 0}, "on_each_pair's_order": {"agree": 0, "disagree": 0, "too_close_to_tell": 1}}, "all methods": {"on_each_member's_sign": {"agree": 0, "disagree": 0, "too_close_to_tell": 2}, "on_each_pair's_order": {"agree": 0, "disagree": 0, "too_close_to_tell": 1}}, "HSE06-D3(BJ) against r²SCAN+rVV10": {"on_each_member's_sign": {"agree": 2, "disagree": 0}, "on_each_pair's_order": {"agree": 0, "disagree": 0, "too_close_to_tell": 1}, "mean_difference": -0.025, "mean_absolute_difference_as_percent_of_the_mean_size": 27.8, "mean_absolute_difference_in_changes_between_members_as_percent_of_their_mean_size": null}, "rev-vdW-DF2 against r²SCAN+rVV10": {"on_each_member's_sign": {"agree": 2, "disagree": 0}, "on_each_pair's_order": {"agree": 0, "disagree": 0, "too_close_to_tell": 1}, "mean_difference": 0.015, "mean_absolute_difference_as_percent_of_the_mean_size": 16.7, "mean_absolute_difference_in_changes_between_members_as_percent_of_their_mean_size": null}, "ωB97M-V against r²SCAN+rVV10": {"on_each_member's_sign": {"agree": 2, "disagree": 0}, "on_each_pair's_order": {"agree": 0, "disagree": 0, "too_close_to_tell": 1}, "mean_difference": -0.025, "mean_absolute_difference_as_percent_of_the_mean_size": 27.8, "mean_absolute_difference_in_changes_between_members_as_percent_of_their_mean_size": null}, "RPBE against r²SCAN+rVV10": {"on_each_member's_sign": {"agree": 0, "disagree": 0, "too_close_to_tell": 2}, "on_each_pair's_order": {"agree": 0, "disagree": 0, "too_close_to_tell": 1}, "mean_difference": 0.115, "mean_absolute_difference_as_percent_of_the_mean_size": 127.8, "mean_absolute_difference_in_changes_between_members_as_percent_of_their_mean_size": null}}}, {"quantity": "the reaction energy, in eV", "methods_and_checks": ["Plane-wave PAW DFT on slabs in the DFT code, with no zero-point terms. A learned potential proposed the structures, r²SCAN+rVV10 converged them, and any other method is a single point on those. This sort of step hasn't been checked against measurements. Where 17 of our saddles' energies from the gas were set against experiments, mostly for small molecules on silicon and metals, r²SCAN+rVV10 was off by 0.38 eV on average (70% of their mean size), and too low in 16. On the same structures the error was 0.30 eV (55%) in rev-vdW-DF2, 0.28 eV (51%) in RPBE. RPBE has no dispersion term, so can put a state that dispersion binds, as it does a large adsorbed molecule, far too high. The methods' agreement is therefore also counted without it."], "members": [{"member": "GaAs, at a surface Ga atom", "r²SCAN+rVV10": 1.21, "HSE06-D3(BJ)": 1.19, "rev-vdW-DF2": 1.18, "RPBE": 1.02, "ωB97M-V": 1.16}, {"member": "InP, at a surface In atom", "r²SCAN+rVV10": 1.33, "HSE06-D3(BJ)": 1.3, "rev-vdW-DF2": 1.27, "RPBE": 1.15, "ωB97M-V": 1.27}], "agreement": {"margin": 0.03, "all methods but RPBE": {"on_each_member's_sign": {"agree": 2, "disagree": 0}, "on_each_pair's_order": {"agree": 1, "disagree": 0}}, "all methods": {"on_each_member's_sign": {"agree": 2, "disagree": 0}, "on_each_pair's_order": {"agree": 1, "disagree": 0}}, "HSE06-D3(BJ) against r²SCAN+rVV10": {"on_each_member's_sign": {"agree": 2, "disagree": 0}, "on_each_pair's_order": {"agree": 1, "disagree": 0}, "mean_difference": -0.025, "mean_absolute_difference_as_percent_of_the_mean_size": 2.0, "mean_absolute_difference_in_changes_between_members_as_percent_of_their_mean_size": 8.3}, "rev-vdW-DF2 against r²SCAN+rVV10": {"on_each_member's_sign": {"agree": 2, "disagree": 0}, "on_each_pair's_order": {"agree": 1, "disagree": 0}, "mean_difference": -0.045, "mean_absolute_difference_as_percent_of_the_mean_size": 3.5, "mean_absolute_difference_in_changes_between_members_as_percent_of_their_mean_size": 25.0}, "ωB97M-V against r²SCAN+rVV10": {"on_each_member's_sign": {"agree": 2, "disagree": 0}, "on_each_pair's_order": {"agree": 1, "disagree": 0}, "mean_difference": -0.055, "mean_absolute_difference_as_percent_of_the_mean_size": 4.3, "mean_absolute_difference_in_changes_between_members_as_percent_of_their_mean_size": 8.3}, "RPBE against r²SCAN+rVV10": {"on_each_member's_sign": {"agree": 2, "disagree": 0}, "on_each_pair's_order": {"agree": 1, "disagree": 0}, "mean_difference": -0.185, "mean_absolute_difference_as_percent_of_the_mean_size": 14.6, "mean_absolute_difference_in_changes_between_members_as_percent_of_their_mean_size": 8.3}}}]}